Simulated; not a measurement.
{"formula": "C12H18O4", "space_group": "P-1", "property": "refractive index and optical absorption", "method": {"name": "r²SCAN+rVV10 by independent particles, moved to HSE06's gap, without excitons, local fields, phonons or spin–orbit coupling", "program": "dft", "known_error": "In our tests on three crystals of molecules or rare-gas atoms the refractive index was 6 to 9% too high, partly because their relaxed cells are denser than the measured ones."}, "notes": ["The onsets rest on HSE06's gap, which is too narrow in such crystals, and leave out excitons, which lower a real edge and so take back much of that error, or reverse it. In our two tests, that gap lay 0.3 and 0.4 eV above the measured edge of absorption.", "Coordinates of k are in the reciprocal axes of the conventional cell.", "The remaining notes are on the crystal's structure and ground state.", "In a crystal of molecules, the gap in r²SCAN+rVV10 was typically 35 to 45% narrower than by G₀W₀ in our tests."], "values": {"refractive_index_at_long_wavelengths": 1.59, "electronic_permittivity": 2.53, "refractive_index_at_589_nm": 1.6, "refractive_index_at_589_nm_by_polarisation": {"at 36° from a": 1.58, "at 45° from b": 1.6, "at 48° from b": 1.63}, "birefringence_at_long_wavelengths": 0.053, "birefringence_at_589_nm": 0.055, "abbe_number": 67, "onset_of_direct_absorption_at_1_per_μm_eV": 6.53, "onset_above_band_gap_eV": 0.03, "onset_of_direct_absorption_at_10_per_μm_eV": 6.95, "direct_absorption_at_589_nm_per_μm": 0, "efficiency_of_an_ideal_solar_cell_0.5_μm_thick_by_direct_absorption_percent": 0.0}, "structure": {"cell": {"a": 6.586, "b": 9.582, "c": 9.763, "alpha": 101.14, "beta": 98.82, "gamma": 109.59}, "sites": [["C", "2i", 0.0381, 0.3817, 0.1655], ["C", "2i", 0.0325, 0.078, 0.3511], ["C", "2i", 0.0141, 0.7513, 0.9678], ["C", "2i", 0.0791, 0.1585, 0.233], ["C", "2i", 0.1166, 0.877, 0.8944], ["C", "2i", 0.181, 0.3393, 0.2798], ["C", "2i", 0.1991, 0.4142, 0.4358], ["C", "2i", 0.1959, 0.65, 0.8028], ["C", "2i", 0.3017, 0.8269, 0.8478], ["C", "2i", 0.3246, 0.5802, 0.8888], ["C", "2i", 0.4041, 0.8964, 0.7378], ["C", "2i", 0.4338, 0.8678, 0.317], ["H", "2i", 0.0714, 0.8842, 0.5857], ["H", "2i", 0.0491, 0.0462, 0.6942], ["H", "2i", 0.0412, 0.3758, 0.4668], ["H", "2i", 0.1176, 0.4979, 0.1551], ["H", "2i", 0.1352, 0.2427, 0.0002], ["H", "2i", 0.13, 0.7499, 0.0596], ["H", "2i", 0.1983, 0.1201, 0.1861], ["H", "2i", 0.1883, 0.1009, 0.4256], ["H", "2i", 0.1811, 0.9953, 0.9599], ["H", "2i", 0.1838, 0.6018, 0.6898], ["H", "2i", 0.2595, 0.5392, 0.4563], ["H", "2i", 0.3493, 0.3772, 0.2624], ["H", "2i", 0.3165, 0.387, 0.5073], ["H", "2i", 0.2781, 0.8781, 0.3314], ["H", "2i", 0.383, 0.4011, 0.8932], ["H", "2i", 0.4354, 0.8631, 0.9445], ["H", "2i", 0.4077, 0.7489, 0.2697], ["H", "2i", 0.4476, 0.0882, 0.5796], ["O", "2i", 0.2866, 0.4357, 0.8283], ["O", "2i", 0.4203, 0.827, 0.6248], ["O", "2i", 0.4806, 0.0497, 0.7831], ["O", "2i", 0.4535, 0.6513, 1.0066]], "relaxed_in": "r²SCAN+rVV10", "starting_structure": "a measured one from the Crystallography Open Database"}, "ground_state": {"method": "r²SCAN+rVV10", "program": "dft", "energy_above_hull_meV_per_atom": 130, "magnetic_order": "none"}, "notes_on_the_results": {"notes": ["Every transition is moved up by 1.30 eV, which makes the least direct gap 6.51 eV, as in HSE06. That is also its band gap, to within 0.02 eV.", "The transition across r²SCAN+rVV10's least direct gap, at a point near k = (0.1, −0.05, 0.15), is weak: its Kane energy 2|p|²/m is 0.02 eV, as a mean over polarisations. The first transition at that point whose mean Kane energy is 1 eV or more lies 1.64 eV higher.", "Some polarisation reaches 1 per μm at 6.51 eV, and at 7.30 eV all of them do, a spread of 0.78 eV. The first polarisation lies at 54° from b and the last at 42° from c, 84° apart. In between, the strongest absorption falls back to 0.01 per μm, at 6.69 eV.", "Up to 14 eV, the mean ε₂, smoothed by 0.1 eV, has peaks of 0.36 at 7.0 eV and 1.9 at 8.2 eV.", "The remaining notes are on the crystal's structure and ground state.", "Its volume ends 8% smaller and its cell's c ends 6% shorter than in the measured structure from which it began. The calculation leaves out thermal and zero-point expansion."]}, "run_times": {"this_property": ["HSE06 single point with band energies (68 atoms, 12 k-points, bands at 9 k-points): 41 s on 16 vCPUs (Intel Xeon).", "r²SCAN+rVV10 single point with independent-particle optics (68 atoms, 40 k-points, 237 bands, k·p interpolation between the k-points): 84 s on 16 vCPUs (Intel Xeon).", "r²SCAN+rVV10 single point with independent-particle optics (68 atoms, 40 k-points, 1 k-point for the optics, 103 empty bands): 43 s on 16 vCPUs (Intel Xeon).", "Together these used 45 vCPU-minutes."]}}